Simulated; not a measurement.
{"formula": "Zr2TiPt9", "space_group": "P4/mmm", "property": "orbital make-up of the electronic states", "method": {"name": "r²SCAN, with Löwdin's projections of the states", "program": "our DFT code", "known_error": "In our tests on 61 crystals, our DFT code and VASP agreed within 0.05 eV on a centre and 1 point on a share nine times in ten, but another choice of orbitals often changes a share by 10 to 60% of itself, and typically moves a centre by 0.1 eV, or by 0.3 for an early metal's d and 0.7 for a metal's p."}, "notes": ["Our DFT code projects the states on free atoms' orbitals, made orthogonal by Löwdin's method, and our own script averages over energy, so counts and shares are approximate.", "A shell's centre is the mean energy of the middle 80% of its filled states, over all its element's atoms, and its marks are the means around their 10% and 90% points. Its count includes its share of the bonds, so a formally empty shell has one too.", "Energies are from the Fermi level, and states are counted down to −12 eV, or −17 for Zr 4d and Ti 3d. A shell may have gaps between its marks, so its centre is a mean and needn't be a level. Weight in a distant band can pull a mark far out, and the centre too.", "Densities of states are of both spins, and are converged to about 5%, except beside narrow peaks and in dips. Those at the Fermi level are averaged over about 0.1 eV, so beside a steep edge they take in its tail.", "The rest of the states lies in shells that aren't named, such as most elements' outer s, or in no orbital, as between the atoms. Most metals' empty p shells aren't projected on, so their neighbours' counts and shares take in part of that weight.", "These states are calculated without spin–orbit coupling, which would split Pt 5d."], "structure": {"cell": {"a": 3.99, "c": 11.967}, "sites": [["Zr", "2g", 0, 0, 0.3304], ["Ti", "1a", 0, 0, 0], ["Pt", "1c", 0.5, 0.5, 0], ["Pt", "2e", 0, 0.5, 0.5], ["Pt", "2h", 0.5, 0.5, 0.3305], ["Pt", "4i", 0, 0.5, 0.1606]], "relaxed_in": "r²SCAN", "starting_structure": "a calculated one from the Alexandria database"}, "values": {"filled_shells": {"Zr 4d": {"electrons_per_atom": 2.9, "centre_eV": -4.46, "lower_mark_eV": -7.0, "upper_mark_eV": -1.8}, "Ti 3d": {"electrons_per_atom": 2.7, "centre_eV": -3.64, "lower_mark_eV": -6.6, "upper_mark_eV": -1.3}, "Pt 5d": {"electrons_per_atom": 9.0, "centre_eV": -4.27, "lower_mark_eV": -6.5, "upper_mark_eV": -1.8}}, "states_at_the_fermi_level_per_eV_per_atom": 0.15, "mean_states_per_eV_per_atom_in_ranges_from_the_fermi_level": {"−1.5 to 0 eV": 0.37, "−0.3 to 0 eV": 0.057, "0 to 0.3 eV": 0.46, "0 to 1.5 eV": 1.18}, "shares_at_the_fermi_level_percent": {"Ti 3d": 52, "Pt 5d": 21, "Zr 4d": 14, "the rest": 13}, "states_at_the_fermi_level_per_eV_per_atom_of_its_element": {"Zr 4d": 0.13, "Ti 3d": 0.95, "Pt 5d": 0.044}}, "ground_state": {"method": "r²SCAN", "program": "our DFT code", "energy_above_hull_meV_per_atom": 14, "magnetic_order": "none"}, "notes_on_the_results": {"notes": ["Within 1.5 eV of the Fermi level the density of states, per eV and atom and averaged over about 0.1 eV, is highest (1.76) at +0.50 eV. It stays above half of that from +0.28 to +1.48 eV. Within 1.5 eV of the Fermi level it is lowest (0.044) at −0.20 eV."]}, "run_times": {"this_property": ["Our DFT code, r²SCAN single point with density of states (12 atoms, 243 k-points, 1,734-point k-mesh for the density of states): 20 s on 16 vCPUs (AMD EPYC)."]}}